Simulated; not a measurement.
{"formula": "NiGaTe", "space_group": "R-3m", "property": "electric field gradients and quadrupole couplings", "method": {"name": "r²SCAN+rVV10", "program": "dft", "known_error": "In our tests on 74 crystals, 83 quadrupole couplings of various elements lay typically 10% from the measured ones, and within 25% four times in five, though small ones can be far off."}, "notes": ["The gradients are for atoms at rest. Vzz is the tensor's principal value of largest size. A coupling is the size of eQVzz/h, for the isotope's tabulated quadrupole moment Q (Stone, IAEA, INDC(NDS)-0833, 2021).", "Spin–orbit coupling is left out, which can move the gradients at and beside Te. In our tests it moved some heavy elements' by next to nothing, and Bi's in Bi₂Se₃ by over half."], "caution": "Some of these results are doubtful; see the notes after them.", "structure": {"cell": {"a": 3.963, "c": 25.367}, "sites": [["Ni", "6c", 0, 0, 0.1012], ["Ga", "6c", 0, 0, 0.1963], ["Te", "6c", 0, 0, 0.3919]], "relaxed_in": "r²SCAN+rVV10", "starting_structure": "a calculated one from the Alexandria database"}, "values": {"sites": {"Ni": {"Vzz_1e21_V_per_m2": null}, "Ga": {"Vzz_1e21_V_per_m2": -0.23, "asymmetry": 0.0, "Vzz_axis": "along c (towards a neighbouring Ni)", "isotope": "69Ga", "quadrupole_coupling_size_MHz": 0.96, "highest_NQR_line_MHz": 0.48}, "Te": {"Vzz_1e21_V_per_m2": 6.52, "asymmetry": 0.0}}}, "ground_state": {"method": "r²SCAN+rVV10", "program": "dft", "energy_above_hull_meV_per_atom": 35, "magnetic_order": "none"}, "notes_on_the_results": {"notes": ["In 10²¹ V/m², Vzz comes out as −0.08 (asymmetry 0.00) at Ni. That isn't given as a value, since it changes much with the k-points.", "At Ga, a coarser mesh of k-points changes the gradient by 9%.", "By Löwdin's projections, Ga's p orbital along the axis of Vzz holds 0.75 electrons, and the two across it 0.72 each on average. These counts move charge from anions to cations, so they compare only between sites with like neighbours, and to about 0.03 electron. In our tests an imbalance of under 0.2 electron followed the gradient poorly.", "At Te, a coarser mesh of k-points may change the gradient by up to a quarter, or by 0.04 × 10²¹ V/m² where it is small."]}, "run_times": {"this_property": ["r²SCAN+rVV10 single point with electric field gradients, 2 runs (6 atoms): 8 s (2,000 k-points) and 14 s (4,096 k-points) on 16 vCPUs (AMD EPYC).", "r²SCAN+rVV10 single point (6 atoms, 800 k-points): 29 s on 4 vCPUs (AMD EPYC).", "Together these used 7.8 vCPU-minutes."]}}